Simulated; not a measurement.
{"formula": "Sc2FeGeC", "space_group": "P4/mmm", "property": "plasma frequency and Fermi velocity", "method": {"name": "r²SCAN", "program": "The DFT code and BoltzTraP2 26.3.1", "known_error": "In our tests on 28 metals, its plasma frequencies missed the measured ones by 13% in the median and were mostly too high, most of all in the magnets Fe and FeSn, at 1.7 and 2.6 times the measured."}, "notes": ["BoltzTraP2 interpolated the bands from 584 irreducible k-points. The sums over the Fermi surface are at 300 K, without spin–orbit coupling. The plasma frequency is Drude's, unscreened. All electrons are taken to have one mean free path λ, which isn't calculated. Correlations that make electrons heavier are left out.", "These are the figures of the magnetic order that is given, and can change much with that order.", "The remaining notes are on the crystal's structure and ground state.", "r²SCAN puts the magnetic metals Cr, Fe and Co too low in energy beside many of their compounds, so one that has been made can seem unstable, most of all where that element is among its competing phases.", "r²SCAN can give a metal moments that are too large, or that the real one lacks, and can choose the wrong order."], "structure": {"cell": {"a": 4.517, "c": 3.787}, "sites": [["Sc", "2e", 0, 0.5, 0.5], ["Fe", "1a", 0, 0, 0], ["Ge", "1c", 0.5, 0.5, 0], ["C", "1b", 0, 0, 0.5]], "relaxed_in": "r²SCAN", "starting_structure": "a calculated one from the Alexandria database"}, "values": {"plasma_frequency_eV": 2.75, "rms_fermi_velocity_1e5_m_per_s": 3.98, "resistivity_times_mean_free_path_1e-16_ohm_m2": 27.2, "lowest_plasma_frequency_eV": 2.41, "highest_plasma_frequency_eV": 2.91, "resistivity_times_mean_free_path_along_best_axis_1e-16_ohm_m2": 23.9, "resistivity_times_mean_free_path_along_worst_axis_1e-16_ohm_m2": 37.8}, "ground_state": {"method": "r²SCAN", "program": "dft", "energy_above_hull_meV_per_atom": 28, "magnetic_order": "antiferromagnetic"}, "notes_on_the_results": {"notes": ["The plasma frequency is 2.91 eV in the ab plane and 2.41 along c, with a root mean square of 2.75. On their own k-mesh, these sums have 0.28 states per eV and atom at the Fermi level.", "The resistivity times λ is 23.9 × 10⁻¹⁶ Ω m² in the ab plane and 37.8 along c, with a harmonic mean of 27.2."]}, "run_times": {"this_property": ["r²SCAN single point with band energies, 5 runs (10 atoms, 588 k-points, spin-polarised): from 18 s (bands at 92 k-points) to 30 s (bands at 584 k-points) on 16 vCPUs (AMD EPYC), summing to 2.0 min.", "BoltzTraP2, band interpolation and Boltzmann transport, 3 runs (10 atoms, 10 bands): from 5 s (92 irreducible k-points) to 5 s (584 irreducible k-points) on 4 vCPUs (AMD EPYC), summing to 15 s.", "Together these used 33 vCPU-minutes."]}}